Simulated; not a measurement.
{"title": "Br₂ breaking the last Ge–Ge back bond of (*Ge)GeF₃, on Ge(110), with one F on each top Ge atom (after 2 F₂)", "sort": "cleavage of the last back bond", "process": "chemical etching, by neutral molecules or atoms in a vacuum, with no ions, light or solvent", "equation": "(*Ge)GeF₃ + Br₂(g) → *GeBr + GeBrF₃(g)", "notation": "A star marks an atom that is bound to the rest of the solid, a dot a dangling bond, and (g) one molecule or atom in the gas.", "surface": "Ge(110), with one F on each top Ge atom. It was made from the H-ended face, with F in place of each H. The surface had already been through (*Ge)(*GeF)₂GeF + F₂(g) → (*Ge)(*GeF)GeF₂ + *GeF₂. Then came (*Ge)(*GeF)GeF₂ + F₂(g) → (*Ge)GeF₃ + *GeF₂. Each earlier step gave the lowest such product that a search found, whatever its barrier.", "molecules": ["Br₂, bromine"], "series": [{"series": "A molecule breaks one of a surface atom's bonds (the proton's relay: none; the surface: Ge(110), with one F on each top Ge atom; the site: 1; the bond: to *Ge (a back bond); the atom's end groups: F₃; the atom's bonds to the solid: 1; the earlier steps: 2 × F₂)", "what_changes": "the etchant", "here": "Br₂"}, {"series": "A molecule breaks one of a surface atom's bonds (the etchant: Br₂; the proton's relay: none; the atom's end groups: F₃; the atom's bonds to the solid: 1; the earlier steps: 2 × F₂; the kind of bond: one to the solid)", "what_changes": "the surface and its site", "here": "Ge(110), with one F on each top Ge atom; site 1; (*Ge)GeF₃; bond to *Ge (a back bond)"}, {"series": "A molecule breaks one of a surface atom's bonds (the etchant: Br₂; the proton's relay: none; the surface: Ge(110), with one F on each top Ge atom; the site: 1; the atom's end groups at first: F; the kind of bond: one to the solid; the earlier steps' gas: F₂)", "what_changes": "the number of earlier steps on that atom", "here": "2, (*Ge)GeF₃, bond to *Ge (a back bond)"}], "method": {"slab": "The slab was cut from the bulk crystal, with 5 atomic layers and an H-capped back. The lowest layer and its H are held. For this record DFT relaxed all but the 24 held atoms of the slab's 88 (Ge₆₀H₁₂F₁₆), in a periodic cell of 12.00 by 11.31 Å at 90° (1.36 nm²) that is 22.5 Å high.", "dft": "Plane-wave PAW DFT, with a cutoff of 570 eV (around which the plane waves fade out), a 2×2 mesh of k-points shifted from Γ by 0.5 and 0.5 of a step, Gaussian smearing of 0.01 eV and a dipole correction. Each gas is one molecule in a box, at the same cutoff. Structures were converged on r²SCAN+rVV10's own forces, to 0.03 eV/Å unless a doubt says otherwise, by our optimiser, in which a learned potential only chooses the next point. Each energy is then a single point with a search for lower electronic states, magnetic ones included. The values in HSE06-D3(BJ), rev-vdW-DF2, RPBE and ωB97M-V are such single points on r²SCAN+rVV10's structures, and not those methods' own minima or saddles. RPBE has no dispersion term, so can put a state that dispersion binds, as it does a large adsorbed molecule, far too high.", "search": "Paths were searched with the potential PET-MAD (PET-MAD-S 1.6, learned from r²SCAN without spin), with D3(BJ) added. From 1 choice of reacting atoms it relaxed 80 poses with the bonds half made, tried to climb from 4 of them to saddles, and drove the bonds from 26 other starts, and found 0 paths. A path, or another reaction altogether, may exist. Beside those counts, a second search from 27 new starts, with another learned potential, offered DFT no further path. Paths that begin after some other reaction were refused. That was so for 2 of the first search's tries, so another reaction may come first. The lowest product was also sought by a second search, from new starts. A further try sought open lines along which to lead the etchant to the bond, but none looked promising in PET-MAD, so DFT followed none.", "zero_point_terms": "They are harmonic, from the vibrations of 13 atoms at and around the reacting bonds, with all the others held.", "warnings": "The optimiser's points go through the program's interface for dynamics, which can warn of a trajectory's energy whenever the search jumps to an unrelated structure. A real change of electronic state at a given structure shows against its single point, and is then listed as a doubt."}, "known_errors": ["Where 17 saddles from the same search were set against experiments, mostly for small molecules on silicon and metals, r²SCAN+rVV10's energy from the gas was off by 0.38 eV on average (70% of their mean size), and too low in 16. Against seven measured activation energies of eliminations from silanes, halodisilanes and germanes in the gas, r²SCAN+rVV10 with zero-point terms was off by 0.18 eV on average (8%), and missed our mark on the changes between like reactions (0.28 eV off, or about 100% of their mean size). On those molecules ωB97M-V (7%) and CCSD(T) (5%) met our marks. The highest step of one atom's removal didn't predict the measured activation energies of eight whole etches of Si and SiO₂, and missed our mark. Three of those, all by halogens or their atoms, had a stage for which no path to a stable product was found, and the other five were off by 0.8 eV on average (about 80%).", "In a random 44 steps with a whole barrier, a harder search from another seed moved that by a mean 0.04 eV (3%), and lowered no highest saddle by over 0.05 eV, but in two it found only a barrier 0.3 or 0.5 eV (5 or 48%) higher. Of eight with a partial or stray path, it lowered one by 1.05 eV (75% of those barriers' mean). Of 11 with no barrier, it gave a saddle in one. ", "Energies are electronic ones, extrapolated to no smearing, with no zero-point, thermal or entropy terms and no spin–orbit coupling. They hold for this slab and coverage, and the slab's size wasn't varied for this case.", "A surface that earlier steps prepared may not be in its lowest form. ", "The earlier steps leave the group in a pit, where its neighbours' new atoms can press on it, and its leaving relieves that strain. "], "doubts": ["In this step both of the molecule's halves form new bonds. A step in which one atom is taken and the rest escapes as a radical wasn't searched, and may be easier."], "reacting_bonds": {"mechanism_searched": "The reacting Ge atom gains Br, and the Ge atom from which it parts gains Br.", "where_the_product's_search_began": "directly", "bonds_to_form": ["Ge49–Br89", "Ge45–Br90"], "bonds_to_break": ["Br89–Br90", "Ge49–Ge45"]}, "outcome": "No path for this step was found, so the barrier is unknown. The search ended thus: “The search with the potential found no path.” The product is the lowest that a separate search with the potential found, relaxed by DFT.", "values": [{"quantity": "barrier", "definition": "No path was found.", "eV": null}, {"quantity": "reaction energy", "definition": "The energy of the products apart less that of the reactants apart. It's negative where the step releases energy.", "eV": {"r²SCAN+rVV10": -2.07, "HSE06-D3(BJ)": -2.26, "rev-vdW-DF2": -2.08, "RPBE": -2.71, "ωB97M-V": -2.07}, "agreement": "The slab's 4 methods with dispersion agree on the sign, and span 0.19 eV, or 9% of r²SCAN+rVV10's value. RPBE, without dispersion, has the same sign as r²SCAN+rVV10.", "zero_point_term_to_add_eV": {"r²SCAN+rVV10": 0.01}}], "states": {"about": "All of these are r²SCAN+rVV10's, unless a key names another method. An atom's number is its place in the cell, and a bonded neighbour is any atom within about 1.3 times the sum of the covalent radii, which at a saddle can be a mere contact. Bader's charges are left out where their basins were doubtful, and on a slab with covalent bonds between like atoms, where their signs can mislead. Löwdin's are on another scale, and are too positive by the electrons that their orbitals miss, as their mean shows. A slab's gap and edges are those of the whole thin slab at its k-points, surface states and underside included, so they aren't the material's own. Those points omit Γ, so they can overstate even the slab's gap, and serve only to compare states. Where a molecule has no bound empty level, its LUMO is a state of its box. The dipole is the whole cell's, and is positive where its positive end is on top.", "in_order": [{"state": "the surface before the step", "is": "a minimum", "lengths_Å": {"Ge49–Ge45": 2.42}, "bonded_neighbours_Å": {"Ge45": "Ge49 2.42, Ge37 2.43, Ge39 2.45, Ge28 2.47", "Ge49": "F73 1.72, F85 1.72, F87 1.75, F86 2.32, Ge45 2.42"}, "loewdin_charges_e": {"Ge45": -0.02, "Ge49": 1.45, "mean of all atoms": 0.03}, "gap_eV": {"r²SCAN+rVV10": 2.0, "HSE06-D3(BJ)": 2.4}, "band_edges_from_the_vacuum_eV": {"r²SCAN+rVV10": {"highest_filled": -7.65, "lowest_empty": -5.65}, "HSE06-D3(BJ)": {"highest_filled": -7.96, "lowest_empty": -5.57}}, "dipole_e_Å": -2.04}, {"state": "the arriving gas", "is": "a molecule of Br₂", "lengths_Å": {"Br89–Br90": 2.29}, "bonded_neighbours_Å": {"Br89": "Br90 2.29", "Br90": "Br89 2.29"}, "loewdin_charges_e": {"Br89": 0.03, "Br90": 0.03, "mean of all atoms": 0.03}, "homo_lumo_gap_eV": {"r²SCAN+rVV10": 2.65, "HSE06-D3(BJ)": 3.71}}, {"state": "the surface after the step", "is": "a minimum", "lengths_Å": {"Ge45–Br90": 2.36}, "bonded_neighbours_Å": {"Ge45": "Br90 2.36, Ge37 2.43, Ge39 2.43, Ge28 2.44", "Br90": "Ge45 2.36"}, "loewdin_charges_e": {"Ge45": 0.22, "Br90": -0.07, "mean of all atoms": 0.03}, "gap_eV": {"r²SCAN+rVV10": 2.01, "HSE06-D3(BJ)": 2.41}, "band_edges_from_the_vacuum_eV": {"r²SCAN+rVV10": {"highest_filled": -7.6, "lowest_empty": -5.59}, "HSE06-D3(BJ)": {"highest_filled": -7.91, "lowest_empty": -5.5}}, "dipole_e_Å": -2.0}, {"state": "the leaving gas", "is": "a molecule of GeBrF₃", "lengths_Å": {"Ge49–Br89": 2.23}, "bonded_neighbours_Å": {"Ge49": "F87 1.70, F85 1.70, F73 1.70, Br89 2.23", "Br89": "Ge49 2.23"}, "loewdin_charges_e": {"Ge49": 1.72, "Br89": -0.1, "mean of all atoms": 0.05}, "homo_lumo_gap_eV": {"r²SCAN+rVV10": 5.82, "HSE06-D3(BJ)": 6.77}}]}, "structures": {"about": "Positions in Å of the reacting groups and the atoms that hold them, with the vacuum along +z. The minima and saddles are r²SCAN+rVV10's. The slab is periodic in its plane, so two bonded atoms may be printed a cell apart.", "the surface before the step": "Ge28 5.99 1.43 11.30; Ge37 3.97 -1.56 13.17; Ge39 8.06 -1.52 13.23; Ge45 5.99 -0.21 13.15; Ge49 5.96 0.29 15.52; F73 4.75 0.93 16.56; F85 7.47 0.83 16.17; F86 5.61 2.43 14.71; F87 5.98 -1.35 16.15", "the surface after the step": "Ge28 6.00 1.44 11.21; Ge37 3.98 -1.49 13.18; Ge39 8.02 -1.49 13.18; Ge45 6.00 -0.15 13.06; F86 4.70 3.24 16.69; Br90 6.00 1.03 15.09"}, "run_times": ["r²SCAN+rVV10 relaxation, with the learned potential PET-MAD choosing the steps, 15 runs (84 to 90 atoms): 72 to 408 s each on 16 vCPUs (AMD EPYC, Intel Xeon).", "r²SCAN+rVV10 single point, with a search for lower electronic states, 21 runs (84 to 90 atoms): 170 to 871 s each on 16 vCPUs (AMD EPYC, AMD EPYC 9755, Intel Xeon, Intel Xeon 6975P-C).", "search for the lowest product with the learned potential PET-MAD and D3(BJ), 3 runs (86 to 90 atoms): 143 to 246 s each on 16 vCPUs (AMD EPYC, Intel Xeon).", "r²SCAN+rVV10 relaxation of a molecule in the DFT code, with the learned potential PET-MAD choosing the steps, 4 runs (2 to 5 atoms): 16 to 60 s each on 8 vCPUs (AMD EPYC, Intel Xeon).", "r²SCAN+rVV10 single point of a molecule in the DFT code, with a search for lower electronic states, 4 runs (2 to 5 atoms): 18 to 68 s each on 8 vCPUs (AMD EPYC, AMD EPYC 9755, Intel Xeon).", "relaxations with the learned potential PET-MAD and D3(BJ) (88 atoms): 264 s on 8 vCPUs (AMD EPYC).", "search for the step's paths with the learned potential PET-MAD and D3(BJ), 2 runs (90 atoms): 1,503 to 4,470 s each on 16 vCPUs (AMD EPYC, Intel Xeon).", "starts for a second search with the learned potential PET-MAD and D3(BJ), 2 runs (90 atoms): 371 to 379 s each on 8 vCPUs (AMD EPYC).", "searches for saddles and their ends with a learned potential, and not DFT, 2 runs (90 atoms): 115 to 279 s each on one shared H100.", "first guesses at the step's saddles with the learned potential PET-MAD and D3(BJ) (90 atoms): 334 s on 16 vCPUs (AMD EPYC).", "relaxations with a learned potential, and not DFT (85 atoms): 22 s on one shared H100.", "checks of the proposed structures with the learned potential PET-MAD and D3(BJ) (90 atoms): 52 s on 8 vCPUs (AMD EPYC).", "rev-vdW-DF2 single point of a molecule in the DFT code, with a search for lower electronic states, 2 runs (2 to 5 atoms): 36 to 47 s each on 8 vCPUs (Intel Xeon).", "RPBE single point of a molecule in the DFT code, with a search for lower electronic states, 2 runs (2 to 5 atoms): 22 to 29 s each on 8 vCPUs (Intel Xeon).", "HSE06-D3(BJ) single point of a molecule in the DFT code, with a search for lower electronic states, 2 runs (2 to 5 atoms): 42 to 65 s each on 8 vCPUs (Intel Xeon).", "ωB97M-V single point of a molecule in the DFT code, with a search for lower electronic states, 2 runs (2 to 5 atoms): 51 to 70 s each on 8 vCPUs (AMD EPYC 9755).", "rev-vdW-DF2 single point, with a search for lower electronic states, 3 runs (85 to 88 atoms): 78 to 309 s each on 16 vCPUs (AMD EPYC, Intel Xeon).", "RPBE single point, with a search for lower electronic states, 3 runs (85 to 88 atoms): 123 to 217 s each on 16 vCPUs (AMD EPYC, Intel Xeon).", "HSE06-D3(BJ) single point, with a search for lower electronic states, 3 runs (85 to 88 atoms): 27 to 31 s each on one H100.", "ωB97M-V single point, with a search for lower electronic states, 2 runs (85 to 88 atoms): 67 to 78 s each on one H100.", "r²SCAN+rVV10 force constants by finite differences in the DFT code, 6 runs (85 to 90 atoms): 1,451 to 18,726 s each on 16 vCPUs (AMD EPYC 9755, Intel Xeon 6975P-C).", "r²SCAN+rVV10 force constants by finite differences in the DFT code, 2 runs (2 to 5 atoms): 93 to 128 s each on 8 vCPUs (AMD EPYC 9755, Intel Xeon).", "r²SCAN+rVV10 search for saddles and their ends in the DFT code, with the learned potential PET-MAD choosing the steps, 2 runs (90 atoms): 1,737 to 15,330 s each on 16 vCPUs (AMD EPYC, Intel Xeon).", "rev-vdW-DF2 single points on 3 structures in the DFT code, with a search for lower electronic states (90 atoms): 725 s on 16 vCPUs (AMD EPYC).", "RPBE single points on 3 structures in the DFT code, with a search for lower electronic states (90 atoms): 794 s on 16 vCPUs (Intel Xeon).", "HSE06-D3(BJ) single points on 3 structures in the DFT code, with a search for lower electronic states (90 atoms): 112 s on one H100.", "single points of a molecule or a capped cluster in HSE06-D3(BJ), ωB97M-V, r²SCAN+rVV10, in a triple-zeta basis, in the DFT code, 3 runs (34 to 36 atoms): 55 to 82 s each on 16 vCPUs (AMD EPYC 9755, Intel Xeon 6975P-C).", "single points of a molecule or a capped cluster in HSE06-D3(BJ), ωB97M-V, r²SCAN+rVV10, in a triple-zeta basis, in the DFT code (2 atoms): 5 s on 8 vCPUs (AMD EPYC 9755).", "search for open lines to the bond with the learned potential PET-MAD and D3(BJ) (90 atoms): 700 s on 16 vCPUs (AMD EPYC)."]}